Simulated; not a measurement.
{"formula": "Sc3Nb", "space_group": "I4/mmm", "property": "electric field gradients and quadrupole couplings", "method": {"name": "r²SCAN", "program": "dft", "known_error": "In our tests on 74 crystals, 83 quadrupole couplings of various elements lay typically 10% from the measured ones, and within 25% four times in five, though small ones can be far off."}, "notes": ["The gradients are for atoms at rest. Vzz is the tensor's principal value of largest size. A coupling is the size of eQVzz/h, for the isotope's tabulated quadrupole moment Q (Stone, IAEA, INDC(NDS)-0833, 2021). A site's number counts its element's sites in the structure's order."], "caution": "Some of these results are doubtful; see the notes after them.", "structure": {"cell": {"a": 4.46, "c": 8.924}, "sites": [["Sc", "2a", 0, 0, 0], ["Sc", "4d", 0, 0.5, 0.25], ["Nb", "2b", 0, 0, 0.5]], "relaxed_in": "r²SCAN", "starting_structure": "a calculated one from the Alexandria database"}, "values": {"sites": {"Sc1": {"Vzz_1e21_V_per_m2": 2.95, "asymmetry": 0.0, "isotope": "45Sc", "quadrupole_coupling_size_MHz": 15.7, "highest_NQR_line_MHz": 3.36}, "Sc2": {"Vzz_1e21_V_per_m2": -0.88, "asymmetry": 0.0, "isotope": "45Sc", "quadrupole_coupling_size_MHz": 4.68, "highest_NQR_line_MHz": 1.0}, "Nb": {"Vzz_1e21_V_per_m2": -3.79, "asymmetry": 0.0, "Vzz_axis": "along c", "isotope": "93Nb", "quadrupole_coupling_size_MHz": 29.4, "highest_NQR_line_MHz": 4.89}}}, "ground_state": {"method": "r²SCAN", "program": "dft", "energy_above_hull_meV_per_atom": 143, "magnetic_order": "none"}, "notes_on_the_results": {"notes": ["By Löwdin's projections, Nb's d orbitals hold 4.72 electrons, and dxy + dx²−y² − (dxz + dyz)/2 − dz² is −0.04, with z along the axis of Vzz. These counts move charge from anions to cations, so they compare only between sites with like neighbours, and to about 0.03 electron. A positive imbalance makes Vzz more positive, but uneven p orbitals, which aren't counted, often outweigh it.", "At Sc1 and Sc2, a coarser mesh of k-points may change the gradient by up to a quarter, or by 0.04 × 10²¹ V/m² where it is small."]}, "run_times": {"this_property": ["r²SCAN single point with electric field gradients (4 atoms, 11,664 k-points): 16 s on 16 vCPUs (Intel Xeon).", "r²SCAN single point with electric field gradients (4 atoms, 4,500 k-points): 29 s on 4 vCPUs (Intel Xeon).", "r²SCAN single point (4 atoms, 15×15×15 k-mesh): 36 s on 4 vCPUs (Intel Xeon).", "Together these used 8.6 vCPU-minutes."]}}